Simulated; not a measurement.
{"formula": "BaCaMgSe3", "space_group": "Cmcm", "property": "relaxed structure and formation energy", "method": {"name": "r²SCAN+rVV10", "program": "dft", "known_error": "On compounds with a large volume per atom in our tests, it missed measured formation enthalpies by 0.06 eV per atom and volumes by 1.7% on average. Its competing phases and elements may have used any of our builds. Put on one zero, their energies agreed within 0.13 meV per atom in nine of ten, but about one magnetic run in fifty ended in another state."}, "notes": ["A learned potential took the relaxation's first steps, and DFT finished it. No distortion of lower symmetry was looked for, except any that an order of spins or orbitals brings, so the crystal may be unstable against one.", "The hull is built from a list of measured and predicted phases of these elements, in the same method. Most of those were relaxed by a learned potential and then loosely by DFT, which in a few left the potential's cell as it was.", "A label such as Se1 counts that element's sites, in the structure's order.", "The formation energy is relative to bcc Ba, fcc Ca, hcp Mg and trigonal Se.", "Our list of phases has no other structure of this formula, so none was compared.", "The gap in r²SCAN+rVV10 is typically 20 to 30% too narrow, by our tests."], "caution": "Some of these results are doubtful; see the notes after them.", "structure": {"cell": {"a": 4.317, "b": 14.26, "c": 10.95}, "sites": [["Ba", "4c", 0, 0.2504, 0.25], ["Ca", "4a", 0, 0, 0], ["Mg", "4c", 0, 0.5292, 0.25], ["Se", "4c", 0, 0.927, 0.25], ["Se", "8f", 0, 0.3648, 0.5659]], "relaxed_in": "r²SCAN+rVV10", "before_relaxation": {"source": "a calculated one from the Open Quantum Materials Database", "space_group": "Cmcm", "cell": {"a": 4.344, "b": 14.403, "c": 11.096}, "sites": [["Ba", "4c", 0, 0.2482, 0.25], ["Ca", "4a", 0, 0, 0], ["Mg", "4c", 0, 0.5278, 0.25], ["Se", "4c", 0, 0.9254, 0.25], ["Se", "8f", 0, 0.3659, 0.5675]]}}, "values": {"formation_energy_eV_per_atom": -2.023, "energy_above_hull_meV_per_atom": 49, "cohesive_energy_eV_per_atom": 4.42, "band_gap_eV": 2.37, "gap_is_direct": false, "least_direct_gap_eV": 2.47, "density_g_per_cm3": 4.32, "volume_Å3_per_atom": 28.09, "magnetic_order": "none", "dimensions_of_bonding": 3, "is_polar": false, "nearest_neighbours_Å": {"Mg–Se": 2.52, "Ca–Se": 2.93, "Ba–Se": 3.32}, "neighbours": {"Ba": "8 Se (2 at 3.32, 4 at 3.38 and 2 at 3.82 Å) and 2 Mg at 3.82 Å", "Ca": "6 Se (2 at 2.93 and 4 at 2.98 Å) [CaSe₆ octahedron]", "Mg": "4 Se (2 at 2.52 and 2 at 2.60 Å) [MgSe₄ tetrahedron]", "Se1": "2 Mg at 2.60 Å (112° apart), 2 Ca at 2.93 Å and 2 Ba at 3.32 Å", "Se2": "1 Mg at 2.52 Å, 2 Ca at 2.98 Å and 3 Ba (2 at 3.38 and 1 at 3.82 Å)"}, "shortest_distances_of_other_pairs_Å": {"Ca–Mg": 3.51}, "lowest_mixture_of_other_formulas": [{"formula": "Ba2MgSe3", "space_group": "Pnma", "share_of_atoms": 0.5, "formation_energy_eV_per_atom": -2.096, "structure_is_by_analogy": true}, {"formula": "CaSe", "space_group": "Fm-3m", "share_of_atoms": 0.333, "formation_energy_eV_per_atom": -2.337, "structure_is_from": "the Materials Project"}, {"formula": "MgSe", "space_group": "Fm-3m", "share_of_atoms": 0.167, "formation_energy_eV_per_atom": -1.473, "structure_is_from": "the Materials Project"}], "energy_above_that_mixture_meV_per_atom": 49}, "notes_on_the_results": {"notes": ["In a separate calculation of its elastic constants at 0 K, a strain lowered the structure's energy, so it came out mechanically unstable. These values are for it undistorted.", "Through its 8 Se, Ba shares faces with 2 Ba, edges with 4 Ba, 6 Ca and 3 Mg, and corners with 4 Ca and 4 Mg. Through its 6 Se, Ca shares edges with 6 Ba, 2 Ca and 4 Mg, and corners with 4 Ba and 2 Ca (Ca–Se–Ca 138°). Through its 4 Se, Mg shares edges with 3 Ba and 4 Ca, and corners with 4 Ba and 2 Mg (Mg–Se–Mg 112°).", "No moments survive from a start with parallel spins.", "The band gap is indirect, from Γ to the zone-boundary point k = (0, 1, 0). The least direct gap lies at the zone-boundary point k = (0, 1, 0). Here k is in the reciprocal axes of the conventional cell."]}, "run_times": {"relaxation_and_ground_state": ["The learned potential PET-MAD, first guess at the structure, which DFT may not use (12 atoms): 16 s on 4 vCPUs (AMD EPYC).", "r²SCAN+rVV10 single point, 2 runs (12 atoms): 21 s (24 k-points, spin-polarised) and 23 s (108 k-points) on 4 vCPUs (AMD EPYC).", "r²SCAN+rVV10 relaxation (12 atoms, 24 k-points, 5 steps): 23 s on 4 vCPUs (AMD EPYC).", "r²SCAN+rVV10 single point with band energies (12 atoms, 48 k-points, bands at 53 k-points): 12 s on 16 vCPUs (AMD EPYC).", "r²SCAN+rVV10 single point with band energies (12 atoms, 48 k-points, bands at 8 k-points): 13 s on 4 vCPUs (AMD EPYC).", "Together these used 9.6 vCPU-minutes."]}}